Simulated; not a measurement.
{"formula": "SrMg2N2", "space_group": "P-3m1", "property": "orbital make-up of the electronic states", "method": {"name": "r²SCAN, with Löwdin's projections of the states", "program": "our DFT code", "known_error": "In our tests on 61 crystals, our DFT code and VASP agreed within 0.05 eV on a centre and 1 point on a share nine times in ten, but another choice of orbitals often changes a share by 10 to 60% of itself, and typically moves a centre by 0.1 eV, or by 0.3 for an early metal's d and 0.7 for a metal's p."}, "notes": ["Our DFT code projects the states on free atoms' orbitals, made orthogonal by Löwdin's method, and our own script averages over energy, so counts and shares are approximate.", "A shell's centre is the mean energy of the middle 80% of its filled states, over all its element's atoms, and its marks are the means around their 10% and 90% points. Its count includes its share of the bonds, so a formally empty shell has one too.", "What a shell has below the lowest energy that is counted, as in the 2s bands of N, O and F, is left out, so its count can be short.", "Energies are from the valence-band top, and states are counted down to −12 eV. A shell may have gaps between its marks, so its centre is a mean and needn't be a level. Weight in a distant band can pull a mark far out, and the centre too.", "The shares of the highest filled and the lowest empty state are means over any states that are degenerate with them. Those within 0.3 eV can differ, since a flatter band nearby can outweigh that state.", "The rest of the states lies in shells that aren't named, such as most elements' outer s, or in no orbital, as between the atoms. At the lowest empty state it is so large that the named shells are a poor description. Most metals' empty p shells aren't projected on, so their neighbours' counts and shares take in part of that weight.", "The empty d shell of Sr is projected on for the shares, and not for the counts.", "The d shell of Sr is wide enough to take in part of the neighbours' states, so its weight in the filled states can be too high.", "The remaining notes are on the crystal's structure and ground state.", "The gap in r²SCAN is typically 20 to 30% too narrow, by our tests."], "structure": {"cell": {"a": 3.611, "c": 6.346}, "sites": [["Sr", "1a", 0, 0, 0], ["Mg", "2d", "1/3", "2/3", 0.3694], ["N", "2d", "1/3", "2/3", 0.7195]], "relaxed_in": "r²SCAN", "starting_structure": "a calculated one from the Materials Project"}, "values": {"filled_shells": {"N 2p": {"electrons_per_atom": 5.0, "centre_eV": -1.25, "lower_mark_eV": -2.8, "upper_mark_eV": -0.4}}, "shares_within_0.3_eV_of_the_valence_band_top_percent": {"N 2p": 93, "Sr 4d": 3, "the rest": 4}, "shares_within_0.3_eV_of_the_conduction_band_bottom_percent": {"Sr 4d": 75, "N 2p": 8, "the rest": 17}, "shares_of_the_highest_filled_state_percent": {"N 2p": 95, "the rest": 5}, "shares_of_the_lowest_empty_state_percent": {"Sr 4d": 7, "the rest": 93}}, "ground_state": {"method": "r²SCAN", "program": "our DFT code", "energy_above_hull_meV_per_atom": 0, "magnetic_order": "none"}, "run_times": {"this_property": ["Our DFT code, r²SCAN single point with density of states, 2 runs (5 atoms, 256 k-points, 2,916-point k-mesh for the density of states): 6 s each on 4 vCPUs (AMD EPYC).", "Of these, the runs added for the analysis of the shells used 24 vCPU-seconds.", "Of these, the runs added for the analysis of the band edges used 24 vCPU-seconds."]}}